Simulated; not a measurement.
{"property": "binding energies and charge levels of a defect pair", "host": "silicon", "formula": "Si", "space_group": "Fd-3m", "defect": "In on a site of Si next to an interstitial Na", "symbol": "In_Si–Na_i", "method": "The defects' values and the gaps are calculated by DFT, and not measured. The main ones are the hybrid HSE06's, with r²SCAN's beside them where those were obtained. The program is the DFT code, a plane-wave PAW code, at 420 eV, with one mean-value k-point in each supercell. In every functional the cell is held at r²SCAN's lattice, and the host's sites and the distances between them are r²SCAN's. At each charge r²SCAN relaxed many starts in the small cell (sites, bonds made or broken, spins and random moves), and the best of those in the main cell. HSE06 then relaxed the best few at the charges that might be stable, with further starts where a carrier might settle on one atom. In the main cell the lowest states' energies add r²SCAN's change from that k-point to a 2×2×2 mesh. Charged cells have Kumagai and Oba's correction (Phys. Rev. B 89, 195205), by our own code, with the static permittivity. Band edges are the perfect crystal's in the same functional, a hybrid's from a coarse mesh plus r²SCAN's change to a fine one, and they aren't shifted to the measured gap. As a check of the size, r²SCAN's lowest structures were relaxed again in the large cell. There is no spin–orbit coupling, dispersion term or vibrational energy. Each run's spin is collinear and fixed. Open shells with no net spin were tried only on dangling bonds in a covalent crystal, or where some moments had turned over by themselves. Holes on separate anions were mostly tried only with parallel spins, so their net spin is undecided.", "known_error": "Against 60 measured levels of pairs, most of them in Si and none a deep one in an oxide, this method's HSE06 missed by 0.09 eV on average and by at most 0.42, so close levels or spins may be in the wrong order, and 14 of the 60 came out metastable or at or beyond a band's edge. Against 18 measured binding energies HSE06 missed by 0.21 eV on average and by at most 0.74, nearly always binding too strongly. Other functionals' values weren't checked against measurements. Levels in wide-gap oxides and nitrides are probably less sure, since they move with the share of exact exchange. The large cell moved about 95% of r²SCAN's levels and bindings by 0.09 eV or less, though it tends to move a layered host's further. Searching 61 defects again, with three times the random moves, found a lower state in HSE06 for 5 of them, by 0.2 to 0.5 eV, and at 7 of 183 stable charges.", "definitions": "The two parts are nearest neighbours of their kinds of site, and an interstitial lies beside its partner or on an atom beside it. A binding energy is the separate parts' energy less the pair's, so it's positive where they attract. At a fixed charge the parts share it in the cheapest way that their counted states allow, which may leave a hole (h⁺) or an electron (e⁻) to the crystal. At a given Fermi level each has its own stable charge, and electrons come and go at that level. A neutral defect is the lowest of its neutral state and its charged ones with their carriers given to the crystal, at the band's edge or self-trapped. Each charge has the lowest sites, shape and spin that were found for it, so a level may join states on unlike sites. Levels are thermodynamic. Stable charges, structures and unlabelled values are HSE06's. A level at or just beyond an edge is of a localised state, and may lie inside the real gap, above all where HSE06's is too narrow. Another functional's values are for the same charges, from its own valence band, and may lie outside its own gap. They're left out where no such state was obtained in it, or its lowest isn't counted. A state isn't counted if a carrier has over 30% of its weight spread on the far half of the atoms, so shallow, hydrogen-like levels are missing, and such a donor or acceptor shows as charged across the gap. Nor is one in which the host breaks down at an extreme charge, by joining its anions with more holes than the parts bring or by further atoms leaving their sites, though most that have a milder charge's shape do count, as do most pairs with v_O at +2. Such states weren't searched in full. A state's energy is its cell's less the perfect cell's, with its electrons exchanged at the valence band's top and no reservoir for its atoms. Its nearest atoms are in Å from its middle. An atom's moment is the spin in its share of the cell, which can be a neighbour's dangling bond's. A small v is a vacancy.", "notes_with_values_in_HSE06_unless_they_name_another_method": [], "band_gap_eV": {"HSE06": 1.14, "r2SCAN": 0.77}, "binding_energies": {"at_fixed_charge": [{"reaction": "In_Si(-1) + Na_i(+1) → In_Si–Na_i(0)", "binding_eV": {"HSE06": 0.67, "r2SCAN": 0.66, "r2SCAN_in_the_large_cell": 0.67}}], "by_fermi_level_in_HSE06": [{"fermi_level": "the valence band's top", "reaction": "In_Si(0) + Na_i(+1) + e⁻ → In_Si–Na_i(0)", "binding_eV": {"HSE06": 0.54}}, {"fermi_level": "mid-gap", "reaction": "In_Si(-1) + Na_i(+1) → In_Si–Na_i(0)", "binding_eV": {"HSE06": 0.67}}, {"fermi_level": "the conduction band's bottom", "reaction": "In_Si(-1) + Na_i(+1) → In_Si–Na_i(0)", "binding_eV": {"HSE06": 0.67}}], "between_neutral_defects_in_HSE06": {"binding_eV": {"HSE06": 1.68}, "with_their_carriers_in_the_crystal": ["Na_i(+1)"]}}, "stable_charges_in_HSE06": [0], "charge_transition_levels": [], "parts_alone": {"In_Si": {"stable_charges_in_HSE06": [0, -1], "charge_transition_levels": [{"transition": "(0/-1)", "above_valence_band_eV": {"HSE06": 0.14}, "below_conduction_band_in_HSE06_eV": 1.01}]}, "Na_i": {"stable_charges_in_HSE06": [1], "charge_transition_levels": []}}, "states": [{"method": "HSE06, with r²SCAN's change to the finer mesh in its energy", "charge": 0, "stable_for_fermi_levels_eV": [0.0, 1.14], "net_spin_μB": 0, "structure": "One In lies on a 4-fold site of Si, with 4 Si at 2.45 to 2.61 Å and 1 Na at 2.59 Å. One Na lies between the sites, with 9 Si at 2.54 to 2.81 Å and 1 In at 2.59 Å. Those two atoms are 2.59 Å apart.", "energy_eV": {"HSE06": -6449.58}, "of_which_Kumagai_Oba_correction_eV": 0, "nearest_atoms": ["In -0.75 -0.75 0.75", "Na 0.75 0.75 -0.75", "Si -2.16 -2.16 2.16", "Si -0.67 2.24 -2.24", "Si 2.24 2.24 0.67", "Si 2.24 -0.67 -2.24", "Si 0.85 -2.05 -0.85", "Si 0.85 0.85 2.05", "Si -2.05 0.85 -0.85", "Si 0.77 3.55 -0.78", "Si 0.77 0.77 -3.55", "Si 3.55 0.77 -0.77"], "next_state_found": {"method": "HSE06, with r²SCAN's change to the finer mesh in its energy", "higher_by_eV": {"HSE06": 0.13}, "net_spin_μB": 0, "structure": "One Na lies between the sites, with 9 Si at 2.52 to 2.81 Å and 1 In at 2.81 Å. One In lies on a 4-fold site of Si, with 4 Si at 2.50 to 2.61 Å and 1 Na at 2.81 Å. Those two atoms are 2.81 Å apart."}}], "search": {"charges_tried": [-2, -1, 0, 1, 2], "r2SCAN_relaxations_in_the_small_cell": 269, "r2SCAN_relaxations_in_the_main_cell": 14, "HSE06_relaxations": 2}, "host_crystal": {"lattice": "relaxed in r²SCAN", "primitive_cell_Å": ["0.0000 2.7221 -2.7221", "-2.7221 -2.7221 0.0000", "0.0000 2.7221 2.7221"], "atoms_Å": ["Si -2.0415 0.6805 -2.0416", "Si -0.6805 2.0416 2.0416"], "static_permittivity_in_r2SCAN_xx_yy_zz": [11.7, 11.7, 11.7], "supercells": {"small": {"atoms": 64, "nearest_image_Å": 10.9}, "main": {"atoms": 216, "nearest_image_Å": 16.3, "matrix": [[-3, -6, -3], [-3, 0, 3], [-3, 0, -3]], "k_point": [0.23, -0.23, -0.25]}, "large": {"atoms": 512, "nearest_image_Å": 21.8}}}, "run_times": ["search of many r²SCAN relaxations, four at a time, in the small cell, 9 runs (64 to 65 atoms): 576 to 871 s each on 16 vCPUs (AMD EPYC).", "r²SCAN relaxation, in the main cell, 15 runs: 70 to 279 s each on 8 vCPUs (AMD EPYC).", "HSE06 band edges, in the primitive cell (2 atoms): 7 s on 32 vCPUs (AMD EPYC).", "r²SCAN band edges, in the primitive cell, 2 runs (2 atoms): 6 to 14 s each on 32 vCPUs (AMD EPYC).", "HSE06 relaxation, in the main cell, 3 runs: 7 to 8 s each on one H100.", "r²SCAN single point, in the main cell on 2×2×2 k-points, 9 runs: 87 to 232 s each on 16 vCPUs (AMD EPYC).", "r²SCAN single point, in the main cell, 2 runs: 69 to 86 s each on 8 vCPUs (AMD EPYC).", "r²SCAN relaxation, in the large cell: 113 s on 32 vCPUs (AMD EPYC).", "r²SCAN relaxation, in the large cell: 8 s on one H100."]}